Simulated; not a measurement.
{"formula": "HfZr2Pt", "space_group": "P4/mmm", "property": "electric field gradients and quadrupole couplings", "method": {"name": "r²SCAN", "program": "dft", "known_error": "These runs use's own PAW data, which differ from the ground state's."}, "notes": ["The gradients are for atoms at rest. Vzz is the tensor's principal value of largest size. A coupling is the size of eQVzz/h, for the isotope's tabulated quadrupole moment Q (Stone, IAEA, INDC(NDS)-0833, 2021).", "Spin–orbit coupling is left out, which can move the gradients at and beside Hf and Pt. In our tests it moved some heavy elements' by next to nothing, and Bi's in Bi₂Se₃ by over half.", "We haven't compared a gradient at Pt with measurement, so the known error doesn't cover it."], "caution": "Some of these results are doubtful; see the notes after them.", "structure": {"cell": {"a": 3.344, "c": 7.298}, "sites": [["Hf", "1a", 0, 0, 0], ["Zr", "2h", 0.5, 0.5, 0.2734], ["Pt", "1b", 0, 0, 0.5]], "relaxed_in": "r²SCAN", "starting_structure": "a calculated one from the Alexandria database"}, "values": {"sites": {"Hf": {"Vzz_1e21_V_per_m2": 22.5, "asymmetry": 0.0, "isotope": "177Hf", "quadrupole_coupling_size_MHz": 1835, "highest_NQR_line_MHz": 393}, "Zr": {"Vzz_1e21_V_per_m2": 1.85, "asymmetry": 0.0, "isotope": "91Zr", "quadrupole_coupling_size_MHz": 7.87, "highest_NQR_line_MHz": 2.36}, "Pt": {"Vzz_1e21_V_per_m2": -21.4, "asymmetry": 0.0, "Vzz_axis": "along c"}}}, "ground_state": {"method": "r²SCAN", "program": "dft", "energy_above_hull_meV_per_atom": 82, "magnetic_order": "none"}, "notes_on_the_results": {"notes": ["By Löwdin's projections in the DFT code, Pt's d orbitals hold 8.95 electrons, and dxy + dx²−y² − (dxz + dyz)/2 − dz² is +0.05, with z along the axis of Vzz. These counts move charge from anions to cations, so they compare only between sites with like neighbours, and to about 0.03 electron. A positive imbalance makes Vzz more positive, but uneven p orbitals, which aren't counted, often outweigh it.", "The gradient at Pt is what is left of large parts that cancel.", "At Hf and Zr, a coarser mesh of k-points may change the gradient by up to a quarter, or by 0.04 × 10²¹ V/m² where it is small."]}, "run_times": {"this_property": ["r²SCAN single point with electric field gradients (4 atoms, 12,500 k-points): 3.6 min on 4 vCPUs (Intel Xeon).", "r²SCAN single point with electric field gradients on a coarser k-mesh as a check (4 atoms, 4,624 k-points): 34 s on 4 vCPUs (Intel Xeon).", "r²SCAN single point (4 atoms, 2,700 k-points): 26 s on 4 vCPUs (Intel Xeon).", "Together these used 18 vCPU-minutes."]}}